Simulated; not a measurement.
{"formula": "Y2Ir4ZnGa3", "space_group": "P-4m2", "property": "plasma frequency and Fermi velocity", "method": {"name": "r²SCAN", "program": "The DFT code and BoltzTraP2 26.3.1", "known_error": "In our tests on 28 metals, its plasma frequencies missed the measured ones by 13% in the median and were mostly too high, most of all in the magnets Fe and FeSn, at 1.7 and 2.6 times the measured."}, "notes": ["BoltzTraP2 interpolated the bands from 288 irreducible k-points. The sums over the Fermi surface are at 300 K, without spin–orbit coupling. The plasma frequency is Drude's, unscreened. All electrons are taken to have one mean free path λ, which isn't calculated. Correlations that make electrons heavier are left out."], "structure": {"cell": {"a": 4.196, "c": 10.135}, "sites": [["Y", "2g", 0, 0.5, 0.2373], ["Ir", "1a", 0, 0, 0], ["Ir", "1b", 0.5, 0.5, 0], ["Ir", "2g", 0, 0.5, 0.6339], ["Zn", "1c", 0.5, 0.5, 0.5], ["Ga", "1d", 0, 0, 0.5], ["Ga", "2g", 0, 0.5, 0.8724]], "relaxed_in": "r²SCAN", "starting_structure": "a calculated one from the Alexandria database"}, "values": {"plasma_frequency_eV": 3.75, "rms_fermi_velocity_1e5_m_per_s": 4.91, "resistivity_times_mean_free_path_1e-16_ohm_m2": 17.7, "lowest_plasma_frequency_eV": 3.01, "highest_plasma_frequency_eV": 4.06, "resistivity_times_mean_free_path_along_best_axis_1e-16_ohm_m2": 15.2, "resistivity_times_mean_free_path_along_worst_axis_1e-16_ohm_m2": 26.9}, "ground_state": {"method": "r²SCAN", "program": "dft", "energy_above_hull_meV_per_atom": 23, "magnetic_order": "none"}, "notes_on_the_results": {"notes": ["The plasma frequency is 4.06 eV in the ab plane and 3.01 along c, with a root mean square of 3.75. On their own k-mesh, these sums have 0.40 states per eV and atom at the Fermi level.", "The resistivity times λ is 15.2 × 10⁻¹⁶ Ω m² in the ab plane and 26.9 along c, with a harmonic mean of 17.7."]}, "run_times": {"this_property": ["r²SCAN single point with band energies (10 atoms, 256 k-points, bands at 50 k-points): 26 s on 4 vCPUs (AMD EPYC).", "r²SCAN single point with band energies, 4 runs (10 atoms, 256 k-points): from 12 s (bands at 126 k-points) to 26 s (bands at 320 k-points) on 16 vCPUs (AMD EPYC), summing to 74 s.", "BoltzTraP2, band interpolation and Boltzmann transport, 3 runs (10 atoms, 10 bands): from 4 s (50 irreducible k-points) to 5 s (288 irreducible k-points) on 4 vCPUs (AMD EPYC), summing to 13 s.", "Together these used 22 vCPU-minutes."]}}